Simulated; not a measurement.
{"formula": "CaMg3(CO3)4", "space_group": "R32", "property": "lattice thermal conductivity", "of": {"temperature_K": 300}, "method": {"name": "the phonons' Boltzmann equation with three-phonon, four-phonon and isotope scattering, and wave-like tunnelling between branches, on forces from r²SCAN", "program": "The DFT code, and phono3py 4.13, with our own scripts for the force constants, the four-phonon rates and the isotopes' scattering", "known_error": "In our test of r²SCAN near 300 K on 44 crystals that are bonded in three dimensions, it lay typically 13% above single crystals' measured values and 50% above polycrystals', and one in ten was off by a factor of 2. Our first tests had four-phonon rates from the quartic constants alone. With this record's method, on r²SCAN's or r²SCAN+rVV10's forces from the DFT code, 68 crystals' conductivities near 300 K lay a median of 12% above their measured values, and missed them by a factor of 1.3 on average. Most of those have no molecular ion."}, "notes": ["The conductivity is a mean over directions, for the perfect lattice as it is at 0 K, whether or not that survives to this temperature.", "The force constants were fitted to the forces in 70 randomly displaced supercells, with Born charges found by perturbation theory with r²SCAN.", "The strongest bonds set the cubic forces' share, which says little of a loosely held atom.", "The carriers' medians are weighted by the heat that each mode carries, and that of the free path needn't be the product of the other two. These medians follow whichever modes still carry the heat, so more scattering can raise them.", "Branches are counted from the lowest at each wavevector.", "The phonons' mesh has 375 wavevectors, and a listed mode's share of the heat is that of all its equivalent wavevectors together. The modes nearest Γ also stand for the longer waves that the mesh misses, so their shares, and those of the lowest frequencies, depend on the mesh. The four-phonon rates are sampled at random, so the lifetime and share of a mode that is scattered mostly that way can be far off.", "Tunnelling between branches is in the conductivity, and is left out of the shares of the heat and of the medians.", "The grains' walls are taken to scatter every phonon. The values by axis within one grain have the bulk crystal's tunnelling.", "An element's sites are numbered in the order in which the structure lists them.", "Wavevectors q are in the reciprocal axes of the conventional cell. After ≡ comes the shortest equivalent one.", "The remaining notes are on the crystal's structure and ground state.", "The gap in r²SCAN is typically 20 to 30% too narrow, by our tests."], "structure": {"cell": {"a": 9.507, "c": 7.773}, "sites": [["Ca", "3a", 0, 0, 0], ["Mg", "9d", 0.5438, 0, 0], ["C", "3b", 0, 0, 0.5], ["C", "9e", 0.4553, 0, 0.5], ["O", "9e", 0.5909, 0, 0.5], ["O", "9e", 0.8649, 0, 0.5], ["O", "18f", 0.0106, 0.2088, 0.1826]], "relaxed_in": "r²SCAN", "starting_structure": "a measured one from the Crystallography Open Database"}, "values": {"conductivity_W_per_m_K": 4.4, "conductivity_by_axis_W_per_m_K": {"a": 4.0, "b": 4.0, "c": 5.2}, "isotopically_pure_conductivity_W_per_m_K": 4.4, "conductivity_in_100_nm_grains_W_per_m_K": 3.7, "conductivity_by_axis_within_one_100_nm_grain_W_per_m_K": {"a": 3.5, "b": 3.5, "c": 4.2}, "frequency_below_which_heat_is_carried_in_100_nm_grains_cm-1": {"50%": 114, "90%": 248}, "percent_of_heat_by_the_lowest_three_branches_in_100_nm_grains": 51, "lattice_thermal_diffusivity_mm2_per_s": 1.8, "isochoric_heat_capacity_MJ_per_m3_K": 2.49, "heat_carriers": {"median_free_path_nm": null, "median_speed_km_per_s": 3.3, "median_lifetime_ps": null, "percent_of_heat_capacity_that_carries_half_the_heat": null}, "frequency_below_which_heat_is_carried_cm-1": {"50%": 102, "90%": 235}, "percent_of_heat_by_frequency_cm-1": {"0 to 50": 17, "50 to 100": 33, "100 to 150": 22, "150 to 200": 12, "200 to 250": 8, "250 to 300": 3, "over 300": 5}, "percent_of_heat_by_branch": {"1": 19, "2": 22, "3": 15, "4": 8, "5": 5, "6": 3, "7 to 60": 26}, "modes_that_carry_the_most_heat": [{"branch": 2, "at": "q = (1/5, 0, 1/5)", "equivalent_wavevectors": 6, "frequency_cm-1": 50, "speed_km_per_s": 4.4, "lifetime_ps": null, "percent_of_heat": null}, {"branch": 2, "at": "q = (1/5, 0, 0)", "equivalent_wavevectors": 6, "frequency_cm-1": 40, "speed_km_per_s": 5.1, "lifetime_ps": null, "percent_of_heat": null}, {"branch": 3, "at": "q = (0, 0, 1/5)", "equivalent_wavevectors": 2, "frequency_cm-1": 59, "speed_km_per_s": 6.8, "lifetime_ps": null, "percent_of_heat": null}, {"branch": 1, "at": "q = (0, 1/5, 1/5)", "equivalent_wavevectors": 6, "frequency_cm-1": 52, "speed_km_per_s": 4.5, "lifetime_ps": null, "percent_of_heat": null}, {"branch": 1, "at": "q = (1/5, 0, 1/5)", "equivalent_wavevectors": 6, "frequency_cm-1": 36, "speed_km_per_s": 3.3, "lifetime_ps": null, "percent_of_heat": null}, {"branch": 1, "at": "q = (1/5, 0, 0)", "equivalent_wavevectors": 6, "frequency_cm-1": 26, "speed_km_per_s": 3.0, "lifetime_ps": null, "percent_of_heat": null}, {"branch": 1, "at": "q = (1/5, 1/5, 1/5)", "equivalent_wavevectors": 12, "frequency_cm-1": 58, "speed_km_per_s": 4.3, "lifetime_ps": null, "percent_of_heat": null}, {"branch": 2, "at": "q = (0, 1/5, 1/5)", "equivalent_wavevectors": 6, "frequency_cm-1": 59, "speed_km_per_s": 4.7, "lifetime_ps": null, "percent_of_heat": null}], "heat_capacity_weighted_anharmonic_linewidth_percent_of_frequency": 1.8, "cubic_forces_at_classical_thermal_displacements_percent_of_harmonic": 13, "four_phonon_percent_of_heat_carrying_phonons_scattering": 19, "tunnelling_percent_of_conductivity": 13}, "ground_state": {"method": "r²SCAN", "program": "dft", "energy_above_hull_meV_per_atom": 5, "magnetic_order": "none"}, "notes_on_the_results": {"notes": ["The isotopes' scattering is by Tamura's formula, with each atom's density of modes from our own sum over 16,666 wavevectors, in place of phono3py's widths.", "The four-phonon rates are our own sum of the golden rule. Beside the quartic constants, their amplitude has the cubic ones in second order, which cancel much of the quartic term where stiff bonds swing.", "Resonances, which the three-phonon rates already count, are subtracted from the four-phonon ones, and a rate that then falls below zero is set to zero.", "In a piezoelectric crystal single modes' lifetimes are sensitive to the dynamical quadrupoles, which are left out. So the listed modes have no lifetimes or shares of the heat, and only the speed is given for the carriers.", "The conductivity would be 24% higher without four-phonon scattering, and unchanged in the relaxation-time approximation.", "Our own correction for the longest sound waves, which phono3py's mesh samples poorly, gives 10% of the conductivity.", "Tunnelling isn't calculated again for the mean values without four-phonon scattering, with one isotope of each element and in grains, but is held at 0.58 W/(m K).", "By the fitted force constants, the lowest optical mode at Γ is 64 cm⁻¹, with 64% of its kinetic energy on O (33% on O1 and 27% on O3) and 28% on Ca; and the lowest mode of the waves that double the cell, at q = (0, 1/2, 1) ≡ (1/2, 1/2, 0), is 47 cm⁻¹, with 84% of its kinetic energy on O (68% on O1 and 11% on O3).", "A separate calculation of its harmonic spectrum, by frozen waves, found no imaginary mode at its own wavevectors."]}, "run_times": {"this_property": ["Drawing of randomly displaced supercells: 3 s on 4 vCPUs (Intel Xeon).", "r²SCAN single point, 62 runs: from 7 s (80 atoms, 4 k-points) to 23 s (100 atoms, 9 k-points) on 16 vCPUs, summing to 11 min.", "r²SCAN single point, 12 runs: from 13 s to 16 s (both of those: 60 atoms, 4 k-points) on 4 vCPUs (AMD EPYC), summing to 2.9 min.", "r²SCAN DFPT permittivity and Born charges with their ground state (20 atoms, 54 k-points, further k-points of its own for the field's response): 8 s on 16 vCPUs (AMD EPYC).", "phono3py and our own script, phonon Boltzmann transport with three-phonon scattering and randomly sampled four-phonon processes, after a fit of force constants to given forces (20 atoms, 375 three-phonon q-points): 14 min on 16 vCPUs (AMD EPYC).", "Together these used 6.9 vCPU-hours."]}}